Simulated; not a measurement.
{"material": "amorphous SiO₂/largely crystalline HfO₂ with an oxide layer of Ho, at 3.6×10¹⁴ cations/cm²", "family": "thinner and thicker dipole layers between amorphous silica and largely crystalline hafnia", "design": {"dopant": "Ho", "codopant": null, "share": 50, "cations": 4}, "added_cations_1e14_per_cm2": {"Ho": 3.63}, "method": "Learned potentials made this structure. NEP89 quenched the two films, and PET-MAD relaxed them, and then, with every mass set to 25 u, melted the middle of the stack at 5000 K, held it at 3200 K for 4.5 ps, cooled it to 1400 K in 9 ps and then to 100 K, and relaxed it. r²SCAN in our DFT code at 500 eV (PAW, Γ point, dipole correction) then relaxed it for up to 12 steps, towards 0.12 eV/Å. Atoms tagged 0 stayed where the potentials put them, and those tagged 2 moved as one body. The undoped stacks' and crystalline oxides' values were calculated beforehand in our DFT code, with the same PAW files. A threshold shift is the vacuum step of a blank, which is the same stack with a layer of HfO₂, less this stack's. The learned potential is poor for open 4f shells, so it melted Y in place of Ho, and only the DFT relaxation tells the two apart. There Ho is trivalent, with its 4f electrons held in the core, so their levels are left out of the gap. The blank's layer has as many cations as this one. What HSE06 adds to the blank is taken from a blank with eight. No cell was tested for whether bonds still join the silica to the hafnia.", "check_against_measurements": "At this dose the method failed its check. With La, Al and Y, mean shifts from the blank were 0.165 V off, where predicting no shift gives 0.166, though the three came out in the measured order. From the stack with no layer, which wasn't the check's zero, they were 0.05 V off. The measured values were interpolated or scaled from other doses, and the other elements and quantities are unchecked at this one. No measured shift was compared for Ho.", "limits": "There is no silicon channel, gate metal or fixed charge, and the layer was put at the interface by hand. The potentials have no explicit long-range electrostatics. PET-MAD's energies favour large dipoles more than r²SCAN's do, so it probably exaggerates differences between layers. The slab's free faces can set its gap. The melt's height is fixed by an assumed volume for each oxide, which the added thickness mostly repeats.", "note": "This is one small glass. Its step scatters from glass to glass by 0.6 to 1.2 V, depending on the layer, so only the mean of many is a prediction. A state's shares are as our DFT code divides it among the atoms, and another division would give other shares.", "caution": "Some of these results are doubtful; see the notes after them.", "zero_of_the_shifts": "The blank only adds HfO₂ to HfO₂, which should shift nothing, yet its vacuum step lies 0.21 ± 0.05 V from that of the stack with no layer, for an unknown cause. So the zero of these shifts is unsure by about that much, and those from the blank were mostly more negative than the measured ones. This layer's mean shift is negative from the blank and positive from the stack with no layer, so the calculation doesn't show which way it moves a threshold.", "threshold_shift_of_all_cells_V": {"mean": -0.063, "standard_error": 0.062, "cells": 128, "mean_from_the_stack_with_no_layer": 0.15}, "r2SCAN": {"vacuum_step_hafnia_less_silica_eV": -0.547, "slab_gap_eV": 4.37, "highest_filled_state_shares": {"O": 0.96, "Si": 0.0, "Hf": 0.04, "Ho": 0.0}, "lowest_empty_state_shares": {"O": 0.37, "Si": 0.01, "Hf": 0.62, "Ho": 0.01}, "threshold_shift_V": -0.864, "largest_force_left_eV_per_angstrom": 0.326, "dopants": {"Ho": {"effective_coordination_number": 5.34, "oxygen_bond_angstrom": 2.252, "share_of_its_oxygens_on_Si": 0.78, "share_of_its_oxygens_on_Hf": 0.44}}, "Si_O_Si_bridges": 37, "oxygens_on_one_Si": 22, "O_O_bonds": 0}, "structure_from_the_learned_potentials": {"cell_angstrom": [10.5, 10.5, 28.0], "elements": "O Si O Si O O Si Si O Si O Si O O O O Si O O O O Si Si O O O Si O O O O O Si O O O O Si O O O O Si O O Si Si Si O O O Si O O Si O O O O O O Si Si O O O O O Si Si Si Si O Hf O O Hf O O O Hf Hf O O O Hf O Hf O Hf O O Hf O O O O Hf O O O O O Hf Hf O O Hf Hf O O Hf Hf O Hf O O Hf O O O O O O O O Hf O Hf O Hf O O O O O O Hf O O O Hf Hf Hf O O O Ho Ho O O O Ho Ho", "tags": "0011100001111100010101111001100101010111011010111111001101100000000000111122222221121211112122221211111121212222222221211112222111221212111121111111111111", "positions_angstrom": [[10.264, 2.8, 5.545], [2.263, 7.018, 7.09], [10.139, 5.218, 12.173], [9.073, 10.095, 10.118], [8.577, 2.916, 13.447], [3.798, 2.827, 8.335], [10.419, 5.594, 7.585], [8.931, 3.667, 6.054], [3.517, 6.931, 6.087], [9.208, 8.417, 14.336], [3.773, 3.436, 10.982], [3.777, 2.252, 9.904], [7.749, 2.207, 15.822], [5.115, 1.337, 10.234], [2.628, 7.058, 8.67], [5.298, 7.05, 7.91], [6.586, 6.3, 8.503], [4.006, 2.386, 15.804], [7.691, 7.498, 8.568], [9.097, 8.416, 10.494], [1.378, 5.684, 6.907], [0.616, 3.639, 17.92], [4.286, 9.832, 14.147], [10.49, 0.185, 10.734], [7.8, 7.639, 14.735], [4.754, 1.205, 6.393], [3.985, 2.627, 6.73], [7.62, 0.256, 10.39], [9.812, 3.858, 17.016], [5.816, 10.239, 8.364], [1.142, 0.468, 6.176], [0.684, 2.078, 13.566], [9.658, 3.0, 8.615], [2.631, 10.139, 17.208], [2.437, 2.69, 6.182], [1.612, 6.329, 13.864], [10.167, 6.987, 8.362], [4.935, 8.184, 11.781], [3.952, 7.121, 10.984], [8.915, 9.909, 13.827], [7.506, 3.908, 5.268], [1.376, 6.845, 11.221], [6.039, 0.042, 9.933], [3.308, 9.922, 7.486], [2.774, 4.02, 14.174], [5.055, 7.336, 6.323], [1.5, 10.441, 10.035], [9.105, 8.093, 8.835], [6.613, 5.859, 10.054], [9.261, 2.533, 10.072], [9.106, 9.69, 8.502], [0.562, 6.478, 12.613], [1.452, 8.335, 6.582], [1.031, 9.946, 8.582], [2.524, 7.523, 10.274], [2.427, 1.269, 10.122], [5.306, 8.948, 6.1], [4.006, 9.004, 12.802], [2.324, 9.13, 10.532], [5.923, 6.235, 5.458], [10.247, 4.506, 8.768], [1.723, 9.815, 7.16], [6.281, 4.722, 6.029], [6.855, 5.044, 7.518], [4.933, 3.802, 6.101], [8.547, 2.899, 7.437], [9.44, 5.187, 6.364], [0.447, 2.175, 8.03], [0.943, 2.064, 6.461], [4.836, 10.209, 7.058], [2.776, 5.55, 14.746], [7.377, 3.906, 13.903], [4.292, 6.07, 14.276], [5.976, 7.027, 15.307], [0.589, 6.278, 22.669], [0.584, 8.719, 22.73], [9.338, 2.332, 22.308], [2.335, 6.327, 20.71], [4.084, 6.276, 22.667], [2.336, 1.079, 20.726], [2.335, 7.573, 22.299], [2.158, 1.988, 14.91], [7.868, 2.463, 18.604], [9.335, 9.052, 20.917], [9.846, 7.524, 13.04], [5.838, 2.331, 22.308], [4.211, 10.452, 19.131], [5.96, 1.474, 18.703], [7.528, 4.84, 15.245], [4.022, 3.88, 17.229], [5.832, 6.331, 20.709], [1.084, 7.825, 17.933], [0.588, 4.914, 21.192], [2.336, 3.797, 20.911], [7.586, 8.72, 22.732], [0.586, 3.476, 22.727], [5.646, 0.203, 14.137], [9.336, 7.575, 22.3], [7.479, 0.0, 19.157], [0.95, 4.928, 18.866], [5.712, 0.369, 17.027], [5.895, 3.068, 17.282], [0.454, 2.314, 18.844], [0.594, 9.512, 16.949], [4.086, 10.166, 21.208], [10.381, 8.429, 15.448], [9.338, 6.327, 20.713], [2.282, 6.489, 18.48], [7.587, 10.167, 21.21], [5.837, 3.802, 20.913], [7.587, 1.034, 22.685], [2.336, 2.329, 22.308], [0.586, 10.166, 21.209], [9.34, 3.797, 20.909], [7.589, 4.914, 21.19], [0.589, 1.032, 22.685], [4.084, 8.718, 22.728], [9.203, 0.958, 18.661], [4.087, 1.032, 22.684], [7.361, 5.222, 18.742], [4.074, 5.118, 18.959], [9.292, 10.454, 16.973], [0.601, 10.36, 18.998], [5.837, 9.056, 20.921], [7.59, 3.476, 22.723], [5.836, 1.083, 20.726], [5.835, 7.574, 22.299], [6.149, 7.894, 17.19], [5.859, 1.695, 15.418], [4.536, 8.69, 15.355], [4.086, 4.913, 21.191], [2.335, 9.052, 20.917], [5.413, 5.527, 16.711], [9.337, 1.078, 20.727], [3.961, 7.671, 18.555], [7.584, 6.279, 22.663], [0.857, 0.977, 16.015], [2.336, 1.176, 18.6], [2.686, 5.628, 16.416], [3.964, 2.412, 18.698], [4.085, 3.475, 22.724], [7.785, 3.969, 17.147], [4.477, 9.288, 17.44], [5.724, 6.404, 18.526], [1.983, 3.128, 17.111], [3.032, 0.314, 14.34], [5.886, 3.17, 13.94], [4.739, 4.564, 12.538], [7.888, 6.589, 11.686], [7.018, 4.891, 12.653], [5.583, 9.213, 10.72], [6.064, 7.386, 12.595], [10.138, 3.073, 11.963], [9.441, 1.184, 14.857]]}, "structure_after_r2SCAN": {"cell_angstrom": [10.5, 10.5, 28.0], "elements": "O Si O Si O O Si Si O Si O Si O O O O Si O O O O Si Si O O O Si O O O O O Si O O O O Si O O O O Si O O Si Si Si O O O Si O O Si O O O O O O Si Si O O O O O Si Si Si Si O Hf O O Hf O O O Hf Hf O O O Hf O Hf O Hf O O Hf O O O O Hf O O O O O Hf Hf O O Hf Hf O O Hf Hf O Hf O O Hf O O O O O O O O Hf O Hf O Hf O O O O O O Hf O O O Hf Hf Hf O O O Ho Ho O O O Ho Ho", "tags": "0011100001111100010101111001100101010111011010111111001101100000000000111122222221121211112122221211111121212222222221211112222111221212111121111111111111", "positions_angstrom": [[10.264, 2.8, 5.545], [2.263, 7.018, 7.09], [10.134, 5.242, 12.103], [9.073, 10.12, 10.083], [8.76, 2.87, 13.23], [3.798, 2.827, 8.335], [10.419, 5.594, 7.585], [8.931, 3.667, 6.054], [3.517, 6.931, 6.087], [9.216, 8.336, 14.062], [3.85, 3.482, 10.862], [3.784, 2.223, 9.89], [7.701, 2.075, 15.41], [5.059, 1.236, 10.261], [2.628, 7.058, 8.67], [5.298, 7.05, 7.91], [6.586, 6.3, 8.503], [4.029, 2.487, 15.21], [7.691, 7.498, 8.568], [9.078, 8.444, 10.452], [1.378, 5.684, 6.907], [0.602, 3.456, 17.501], [4.271, 9.71, 13.864], [10.492, 0.166, 10.707], [7.851, 7.403, 14.135], [4.754, 1.205, 6.393], [3.985, 2.627, 6.73], [7.625, 0.288, 10.353], [9.799, 3.625, 16.577], [5.816, 10.239, 8.364], [1.142, 0.468, 6.176], [0.676, 1.724, 13.27], [9.658, 3.0, 8.615], [2.632, 9.859, 16.827], [2.437, 2.69, 6.182], [1.691, 6.412, 13.651], [10.167, 6.987, 8.362], [4.953, 8.079, 11.625], [3.976, 7.024, 10.832], [8.862, 9.817, 13.6], [7.506, 3.908, 5.268], [1.373, 6.765, 11.036], [6.056, 0.005, 9.934], [3.308, 9.922, 7.486], [2.182, 3.905, 13.943], [5.055, 7.336, 6.323], [1.5, 10.434, 10.038], [9.106, 8.109, 8.811], [6.462, 5.861, 10.061], [9.296, 2.518, 10.069], [9.102, 9.702, 8.462], [0.613, 6.472, 12.452], [1.452, 8.335, 6.582], [1.031, 9.946, 8.582], [2.526, 7.514, 10.221], [2.412, 1.278, 10.128], [5.306, 8.948, 6.1], [3.94, 8.912, 12.516], [2.334, 9.111, 10.491], [5.923, 6.235, 5.458], [10.247, 4.506, 8.768], [1.723, 9.815, 7.16], [6.281, 4.722, 6.029], [6.855, 5.044, 7.518], [4.933, 3.802, 6.101], [8.547, 2.899, 7.437], [9.44, 5.187, 6.364], [0.447, 2.175, 8.03], [0.943, 2.064, 6.461], [4.836, 10.209, 7.058], [2.708, 5.359, 14.401], [7.47, 3.799, 13.539], [4.266, 5.676, 13.876], [5.953, 6.762, 14.891], [0.572, 6.068, 22.216], [0.566, 8.51, 22.278], [9.321, 2.122, 21.855], [2.317, 6.118, 20.258], [4.067, 6.067, 22.215], [2.318, 0.87, 20.274], [2.317, 7.364, 21.847], [2.113, 1.9, 14.622], [7.834, 2.282, 18.183], [9.318, 8.842, 20.465], [9.978, 7.615, 12.75], [5.82, 2.122, 21.856], [4.239, 10.258, 18.684], [5.918, 1.281, 18.244], [7.466, 4.757, 14.889], [4.017, 3.737, 16.829], [5.815, 6.122, 20.257], [1.05, 7.636, 17.63], [0.571, 4.705, 20.74], [2.318, 3.588, 20.458], [7.569, 8.51, 22.28], [0.569, 3.267, 22.274], [5.643, 0.047, 13.733], [9.318, 7.366, 21.848], [7.451, -0.2, 18.685], [0.921, 4.75, 18.433], [5.617, 0.257, 16.526], [5.871, 2.903, 16.868], [0.452, 2.137, 18.435], [0.598, 9.314, 16.63], [4.068, 9.957, 20.756], [10.31, 8.183, 15.21], [9.321, 6.118, 20.261], [2.287, 6.31, 18.076], [7.57, 9.958, 20.758], [5.82, 3.593, 20.461], [7.57, 0.825, 22.233], [2.319, 2.12, 21.856], [0.568, 9.957, 20.756], [9.322, 3.588, 20.456], [7.572, 4.704, 20.737], [0.572, 0.823, 22.232], [4.067, 8.508, 22.276], [9.164, 0.791, 18.232], [4.07, 0.822, 22.231], [7.349, 5.035, 18.332], [4.087, 4.936, 18.555], [9.284, 10.3, 16.541], [0.556, 10.169, 18.58], [5.82, 8.846, 20.468], [7.572, 3.267, 22.27], [5.819, 0.874, 20.274], [5.818, 7.364, 21.847], [6.2, 7.692, 16.726], [5.824, 1.634, 14.908], [4.532, 8.475, 14.964], [4.068, 4.704, 20.739], [2.318, 8.843, 20.465], [5.388, 5.357, 16.314], [9.32, 0.869, 20.275], [3.985, 7.482, 18.128], [7.567, 6.07, 22.211], [0.912, 0.852, 15.845], [2.289, 0.981, 18.138], [2.723, 5.498, 16.073], [3.925, 2.193, 18.216], [4.068, 3.265, 22.272], [7.77, 3.79, 16.762], [4.507, 9.1, 17.017], [5.726, 6.241, 18.112], [1.986, 2.996, 16.702], [3.057, 0.193, 14.153], [6.017, 3.064, 13.394], [5.145, 4.879, 11.816], [8.053, 6.695, 11.777], [7.308, 4.828, 12.289], [5.751, 9.081, 10.657], [5.953, 7.148, 12.489], [10.343, 3.103, 11.866], [9.463, 1.071, 14.599]]}, "notes_on_the_results": {"known_limit": "Where our DFT code holds a lanthanide's 4f shell in the core, it uses pslibrary's PAW files with an added f projector. That projector was set by agreement with VASP, so a repeat in VASP isn't wholly independent. "}, "run_times": ["melt and quench of 2 cells with the learned potential PET-MAD, 64 runs (154 atoms): 1,901 to 5,498 s each on 4 vCPUs (AMD EPYC, Intel Xeon).", "r²SCAN relaxation in our DFT code, 128 runs (154 atoms): 103 to 530 s each on 16 vCPUs (AMD EPYC, Intel Xeon).", "HSE06 single point in our DFT code, 4 runs (154 atoms): 610 to 1,066 s each on 16 vCPUs (AMD EPYC, Intel Xeon)."]}